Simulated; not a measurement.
{"formula": "ScMn4P2", "space_group": "P4_2/mnm", "property": "electric field gradients and quadrupole couplings", "method": {"name": "r²SCAN", "program": "dft", "known_error": "In our tests on 74 crystals, none a known magnet or with a U, 83 quadrupole couplings lay typically 10% from the measured ones, but small ones can be far off, and in four salts with nearly degenerate d orbitals Fe's Mössbauer splittings were mostly 1.6 to 3 times too large."}, "notes": ["The gradients are for atoms at rest. Vzz is the tensor's principal value of largest size. A coupling is the size of eQVzz/h, for the isotope's tabulated quadrupole moment Q (Stone, IAEA, INDC(NDS)-0833, 2021).", "The gradients are those of the magnetic state, whose order, uneven filling of the orbitals or slight distortion can give a site a gradient or an asymmetry that the structure's symmetry forbids. Where it makes a site's atoms differ, the largest is given. An NQR line leaves out the hyperfine field of that order, which would split it.", "The remaining notes are on the crystal's structure and ground state.", "r²SCAN can give a metal moments that are too large, or that the real one lacks, and can choose the wrong order."], "caution": "Some of these results are doubtful; see the notes after them.", "values": {"sites": {"Sc": {"Vzz_1e21_V_per_m2": -0.62, "asymmetry": 0.02, "Vzz_axis": "along c", "isotope": "45Sc", "quadrupole_coupling_size_MHz": 3.31, "highest_NQR_line_MHz": 0.709}, "Mn": {"Vzz_1e21_V_per_m2": -3.67, "asymmetry": 0.19, "isotope": "55Mn", "quadrupole_coupling_size_MHz": 29.3, "highest_NQR_line_MHz": 8.71}, "P": {"Vzz_1e21_V_per_m2": 1.81, "asymmetry": 0.31}}}, "structure": {"cell": {"a": 7.141, "c": 3.716}, "sites": [["Sc", "2a", 0, 0, 0], ["Mn", "8i", 0.1577, 0.5899, 0], ["P", "4f", 0.2938, 0.2938, 0]], "relaxed_in": "r²SCAN", "starting_structure": "a calculated one, made by putting other elements into a structure from the Materials Project or the Crystallography Open Database and relaxing it with the learned potential PET-OMat"}, "ground_state": {"method": "r²SCAN", "program": "dft", "energy_above_hull_meV_per_atom": 40, "magnetic_order": "antiferromagnetic"}, "notes_on_the_results": {"notes": ["At Mn and P, a coarser mesh of k-points may change the gradient by up to a quarter, or by 0.04 × 10²¹ V/m² where it is small."]}, "run_times": {"this_property": ["r²SCAN single point with electric field gradients, 2 runs (14 atoms, spin-polarised): 29 s (448 k-points) and 45 s (980 k-points) on 16 vCPUs (AMD EPYC)."]}}